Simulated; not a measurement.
{"formula": "Sc5CSe4", "space_group": "I4/m", "property": "band gap", "method": {"name": "HSE06, without phonons or spin–orbit coupling", "program": "dft", "known_error": "In our tests HSE06 left no gap in two magnets that are measured to have one of about 1 eV or more."}, "notes": ["The calculation keeps the crystal's symmetry, so it could miss a gap that needs orbitals or charges to order, or atoms to pair."], "caution": "The crystal's structure or ground state is in some doubt; see the notes after the results.", "values": {"band_gap_eV": 0.0, "sizes_of_the_largest_moments_within_atomic_spheres_μB": {"Sc": 0.11}}, "structure": {"cell": {"a": 8.472, "c": 5.314}, "sites": [["Sc", "2a", 0, 0, 0], ["Sc", "8h", 0.248, 0.4133, 0], ["C", "2b", 0, 0, 0.5], ["Se", "8h", 0.0941, 0.6955, 0]], "relaxed_in": "r²SCAN", "starting_structure": "a calculated one from the Open Quantum Materials Database"}, "ground_state": {"method": "r²SCAN", "program": "dft", "energy_above_hull_meV_per_atom": 30, "band_gap_eV": 0.0, "magnetic_order": "ferromagnetic", "kind_of_order_is_decided_in_this_method": false}, "notes_on_the_results": {"notes": ["Neither spin has a gap at the Fermi level in HSE06.", "The remaining notes are on the crystal's structure and ground state.", "The magnetic order is undecided, since the lowest states are too close to rank with confidence. DFT often gives a metal weak moments that the real one lacks, so this one's may not be real."]}, "run_times": {"this_property": ["HSE06 single point with band energies (10 atoms, 5×5×5 k-mesh, bands at 8 k-points, spin-polarised): 10 min on 16 vCPUs (AMD EPYC)."]}}